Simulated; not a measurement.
{"formula": "Sr3Pd2", "space_group": "P4/mbm", "property": "plasma frequency and Fermi velocity", "method": {"name": "r²SCAN", "program": "The DFT code and BoltzTraP2 26.3.1", "known_error": "In our tests on 28 metals, its plasma frequencies missed the measured ones by 13% in the median and were mostly too high, most of all in the magnets Fe and FeSn, at 1.7 and 2.6 times the measured."}, "notes": ["BoltzTraP2 interpolated the bands from 190 irreducible k-points. The sums over the Fermi surface are at 300 K, without spin–orbit coupling. The plasma frequency is Drude's, unscreened. All electrons are taken to have one mean free path λ, which isn't calculated. Correlations that make electrons heavier are left out."], "caution": "The crystal's structure or ground state is in some doubt; see the notes after the results.", "values": {"plasma_frequency_eV": 1.72, "rms_fermi_velocity_1e5_m_per_s": 4.21, "resistivity_times_mean_free_path_1e-16_ohm_m2": 72.1, "lowest_plasma_frequency_eV": 1.65, "highest_plasma_frequency_eV": 1.86, "resistivity_times_mean_free_path_along_best_axis_1e-16_ohm_m2": 60.3, "resistivity_times_mean_free_path_along_worst_axis_1e-16_ohm_m2": 79.8}, "structure": {"cell": {"a": 8.182, "c": 4.497}, "sites": [["Sr", "2a", 0, 0, 0], ["Sr", "4h", 0.1612, 0.6612, 0.5], ["Pd", "4g", 0.3782, 0.8782, 0]], "relaxed_in": "r²SCAN", "starting_structure": "a calculated one from the Alexandria database"}, "ground_state": {"method": "r²SCAN", "program": "dft", "energy_above_hull_meV_per_atom": 41, "magnetic_order": "none"}, "notes_on_the_results": {"notes": ["The plasma frequency is 1.65 eV in the ab plane and 1.86 along c, with a root mean square of 1.72. On their own k-mesh, these sums have 0.19 states per eV and atom at the Fermi level.", "The resistivity times λ is 79.8 × 10⁻¹⁶ Ω m² in the ab plane and 60.3 along c, with a harmonic mean of 72.1.", "The remaining notes are on the crystal's structure and ground state.", "The crystal lies 41 meV per atom above another structure of this formula, one built by analogy with a form of Sr₃Pt₂, in space group R-3."]}, "run_times": {"this_property": ["r²SCAN single point with band energies (10 atoms, 160 k-points, bands at 36 k-points): 24 s on 4 vCPUs (Intel Xeon).", "r²SCAN single point with band energies, 4 runs (10 atoms, 160 k-points): from 10 s (bands at 190 k-points) to 16 s (bands at 320 k-points) on 16 vCPUs (AMD EPYC), summing to 51 s.", "BoltzTraP2, band interpolation and Boltzmann transport, 3 runs (10 atoms, 4 bands): from 2 s (36 irreducible k-points) to 3 s (190 irreducible k-points) on 4 vCPUs (Intel Xeon), summing to 7 s.", "Together these used 16 vCPU-minutes."]}}